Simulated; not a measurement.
{"formula": "ScTi2Cu4", "space_group": "I4/mmm", "property": "surface energy and work function", "of": {"face": "(0 0 1)", "terminations": ["Sc, with Cu at 1.54 Å beneath it as cut", "Cu, with Cu at 1.25 Å and Ti at 2.66 Å beneath it as cut"]}, "method": {"name": "r²SCAN on a slab", "program": "dft", "known_error": "In our r²SCAN tests, work functions were 0.2 eV too low on average and up to 0.7 (37 faces of 16 crystals), and five elements' mean surface energies within 21% of measurement; compounds' are untested."}, "notes": ["The surface stress is rough: in our test on one face of a metal, it went from 0.8 to 1.9 N/m with the mesh and the thickness.", "The cut breaks 50.0 Sc–Cu (2.71 to 2.79 Å) and 10.0 Cu–Cu (3.08 Å) bonds per nm², for the two new faces together.", "The slab's two sides differ, so its energy and stress are their means, and any pair of numbers is in the order of the terminations.", "The slab is bare and stoichiometric. A learned potential (PET-OMat) chose its cut and starting positions, from which r²SCAN relaxed it, with its middle held. A reconstruction may have been missed, and no other thickness was tried."], "structure": {"cell": {"a": 3.162, "c": 20.154}, "sites": [["Sc", "2a", 0, 0, 0], ["Ti", "4e", 0, 0, 0.2917], ["Cu", "4e", 0, 0, 0.1384], ["Cu", "4e", 0, 0, 0.4237]], "relaxed_in": "r²SCAN", "starting_structure": "a calculated one, made by putting other elements into a structure from the Materials Project or the Crystallography Open Database and relaxing it with the learned potential PET-OMat", "slab": {"atoms": 14, "thickness_A": 20.2, "surface_cell": {"a": 3.16, "b": 3.16, "gamma": 90.0}}}, "values": {"mean_surface_energy_J_per_m2": 1.87, "work_function_eV": [3.54, 3.67], "mean_tensile_surface_stress_averaged_over_directions_N_per_m": 1.8, "outer_atoms_move_out_from_slab_middle_A": [{"Sc": -0.06}, {"Cu": -0.13}]}, "ground_state": {"method": "r²SCAN", "program": "dft", "energy_above_hull_meV_per_atom": 13, "magnetic_order": "none"}, "run_times": {"this_property": ["The learned potential PET-OMat, first guess at the structure, which DFT may not use (7 atoms): 14 s on 4 vCPUs (Intel Xeon).", "The learned potential PET-OMat, screening and relaxations of candidate slabs, 3 runs (at most 112 atoms): from 27 s (1 face) to 3.7 min (14 faces) on 16 vCPUs (AMD EPYC), summing to 4.9 min.", "r²SCAN relaxation in a fixed cell, 4 runs (cell with vacuum, 4 steps): from 24 s (14 atoms, 144 k-points) to 3.0 min (56 atoms, 24 k-points) on 16 vCPUs (Intel Xeon), summing to 5.9 min.", "r²SCAN single point, 4 runs: from 59 s (14 atoms, 1,134 k-points) to 2.8 min (56 atoms, 54 k-points, cell with vacuum) on 16 vCPUs (Intel Xeon), summing to 7.7 min.", "r²SCAN single point, 4 runs: from 83 s to 2.6 min (both of those: 7 atoms, 2,268 k-points) on 4 vCPUs (Intel Xeon), summing to 8.6 min.", "Together these used 5.5 vCPU-hours.", "These runs were for 4 cuts of its faces together."]}}